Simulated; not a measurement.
{"formula": "ScCoSn", "space_group": "Pnma", "property": "electric field gradients and quadrupole couplings", "method": {"name": "r²SCAN", "program": "dft", "known_error": "In our tests on 74 crystals, none a known magnet or with a U, 83 quadrupole couplings lay typically 10% from the measured ones, but small ones can be far off, and in four salts with nearly degenerate d orbitals Fe's Mössbauer splittings were mostly 1.6 to 3 times too large."}, "notes": ["The gradients are for atoms at rest. Vzz is the tensor's principal value of largest size. A coupling is the size of eQVzz/h, for the isotope's tabulated quadrupole moment Q (Stone, IAEA, INDC(NDS)-0833, 2021).", "Spin–orbit coupling is left out, which can move the gradients at and beside Sn. In our tests it moved some heavy elements' by next to nothing, and Bi's in Bi₂Se₃ by over half.", "The gradients are those of the magnetic state, whose order, uneven filling of the orbitals or slight distortion can give a site a gradient or an asymmetry that the structure's symmetry forbids. Where it makes a site's atoms differ, the largest is given. An NQR line leaves out the hyperfine field of that order, which would split it.", "The remaining notes are on the crystal's structure and ground state.", "r²SCAN puts the magnetic metals Cr, Fe and Co too low in energy beside many of their compounds, so one that has been made can seem unstable, most of all where that element is among its competing phases.", "r²SCAN can give a metal moments that are too large, or that the real one lacks, and can choose the wrong order."], "caution": "Some of these results are doubtful; see the notes after them.", "structure": {"cell": {"a": 6.895, "b": 4.417, "c": 7.303}, "sites": [["Sc", "4c", 0.0176, 0.25, 0.2228], ["Co", "4c", 0.3485, 0.25, 0.941], ["Sn", "4c", 0.225, 0.25, 0.6035]], "relaxed_in": "r²SCAN", "starting_structure": "a calculated one from the Materials Project"}, "values": {"sites": {"Sc": {"Vzz_1e21_V_per_m2": -2.12, "asymmetry": 0.49, "Vzz_axis": "at 18° to its shortest bond (to Co)", "isotope": "45Sc", "quadrupole_coupling_size_MHz": 11.3, "highest_NQR_line_MHz": 2.35}, "Co": {"Vzz_1e21_V_per_m2": -4.87, "asymmetry": 0.6, "isotope": "59Co", "quadrupole_coupling_size_MHz": 49.5, "highest_NQR_line_MHz": 10.2}, "Sn": {"Vzz_1e21_V_per_m2": 8.76, "asymmetry": 0.45}}}, "ground_state": {"method": "r²SCAN", "program": "dft", "energy_above_hull_meV_per_atom": 22, "magnetic_order": "antiferromagnetic"}, "notes_on_the_results": {"notes": ["At Co and Sn, a coarser mesh of k-points may change the gradient by up to a quarter, or by 0.04 × 10²¹ V/m² where it is small.", "The remaining notes are on the crystal's structure and ground state.", "A non-collinear magnetic order, of which none was calculated, is likely to be lower.", "In its magnetic order, a distortion strains the crystal by up to 0.5% and shifts atoms by up to 0.02 Å, which is averaged out in the structure that is given."]}, "run_times": {"this_property": ["r²SCAN single point with electric field gradients, 2 runs (24 atoms, spin-polarised): 93 s (200 k-points) and 2.9 min (420 k-points) on 16 vCPUs (AMD EPYC)."]}}